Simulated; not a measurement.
{"formula": "Cs3CoCl7", "space_group": "P2_1/c", "property": "Bader charges", "method": {"name": "r²SCAN+U+rVV10 (U = 2.3 eV on Co), with Bader's analysis of the density", "program": "our DFT code", "known_error": "In our tests on over 100 crystals, our DFT code's and VASP's mean charges of an element differed by 0.01 e in the median, and by about 0.3 e at most, in perchlorates, where our DFT code's match a calculation with all the electrons."}, "notes": ["Sites are numbered by element in the order of the structure's list, and are given only where an element's atoms differ by 0.05 e or more.", "A Bader charge is not an oxidation state: in a salt it's usually smaller, and in an alloy it also counts how the atoms share the space.", "Our own script averages the atoms' charges, and gives any maximum of the density on a bond between two like atoms of a non-metal or metalloid to those atoms.", "The remaining notes are on the crystal's structure and ground state.", "In our tests on five chlorides and bromides, the gap in r²SCAN with a U was up to 1.5 eV too narrow.", "r²SCAN+U+rVV10 can choose the wrong magnetic order, or give one to a crystal that really has none.", "With a U, an order of the d orbitals can distort a crystal far more than it really does."], "structure": {"cell": {"a": 7.095, "b": 10.357, "c": 9.008, "beta": 90.13}, "sites": [["Cs", "2a", 0, 0, 0], ["Cs", "4e", 0.4984, 0.1866, 0.6699], ["Co", "2c", 0, 0, 0.5], ["Cl", "2b", 0.5, 0, 0], ["Cl", "4e", 0.0017, 0.6753, 0.8511], ["Cl", "4e", 0.225, 0.0906, 0.3556], ["Cl", "4e", 0.2247, 0.5921, 0.1436]], "relaxed_in": "r²SCAN+U+rVV10 (U = 2.3 eV on Co)", "starting_structure": "a calculated one from the Alexandria database"}, "values": {"mean_charges_e": {"Cs": 0.87, "Co": 1.31, "Cl": -0.56}, "charges_of_unlike_sites_e": {"Cl1": -0.81, "Cl2": -0.51, "Cl3": -0.53, "Cl4": -0.52}, "mean_basin_volumes_Å3": {"Cs": 37.0, "Co": 8.5, "Cl": 30.1}}, "ground_state": {"method": "r²SCAN+U+rVV10", "program": "our DFT code", "energy_above_hull_meV_per_atom": 85, "magnetic_order": "ferromagnetic"}, "notes_on_the_results": {"notes": ["The remaining notes are on the crystal's structure and ground state.", "The crystal's structure is within 0.1 Å of space group Pbam.", "The crystal's relaxation began in space group P4/mbm with 22 atoms in the primitive cell, and didn't keep that symmetry."]}, "run_times": {"this_property": ["Our DFT code, r²SCAN+U+rVV10 single point with Bader charges (22 atoms, 64 k-points, spin-polarised): 2.5 min on 16 vCPUs (AMD EPYC)."]}}